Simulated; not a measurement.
{"formula": "NaBaLaBr6", "space_group": "P-31c", "property": "orbital make-up of the electronic states", "method": {"name": "r²SCAN+rVV10, with Löwdin's projections of the states", "program": "our DFT code", "known_error": "In our tests on 61 crystals, our DFT code and VASP agreed within 0.05 eV on a centre and 1 point on a share nine times in ten, but another choice of orbitals often changes a share by 10 to 60% of itself, and typically moves a centre by 0.1 eV, or by 0.3 for an early metal's d and 0.7 for a metal's p."}, "notes": ["Our DFT code projects the states on free atoms' orbitals, made orthogonal by Löwdin's method, and our own script averages over energy, so counts and shares are approximate.", "A shell's centre is the mean energy of the middle 80% of its filled states, over all its element's atoms, and its marks are the means around their 10% and 90% points. Its count includes its share of the bonds, so a formally empty shell has one too.", "Energies are from the valence-band top, and states are counted down to −12 eV, or −17 for Ba 5p, La 5d and Br 4p. A shell may have gaps between its marks, so its centre is a mean and needn't be a level. Weight in a distant band can pull a mark far out, and the centre too.", "The shares of the highest filled and the lowest empty state are means over any states that are degenerate with them. Those within 0.3 eV can differ, since a flatter band nearby can outweigh that state.", "The rest of the states lies in shells that aren't named, such as most elements' outer s, or in no orbital, as between the atoms. Most metals' empty p shells aren't projected on, so their neighbours' counts and shares take in part of that weight.", "The empty d shell of Ba is projected on for the shares, and not for the counts.", "The d shells of Ba and La are wide enough to take in part of the neighbours' states, so their weight in the filled states can be too high.", "The f shell of La is empty in the free atom, so its count is mixed in from other states, and its weight in the filled states depends much on the projection.", "r²SCAN puts the empty f levels of La too low, so their share of the lowest empty states can be too high.", "These states are calculated without spin–orbit coupling, which would split Ba 5p and Br 4p.", "The remaining notes are on the crystal's structure and ground state.", "The gap of a halide in r²SCAN+rVV10 is typically 25 to 35% too narrow, by our tests."], "structure": {"cell": {"a": 7.496, "c": 13.727}, "sites": [["Na", "2c", "1/3", "2/3", 0.25], ["Ba", "2b", 0, 0, 0], ["La", "2d", "2/3", "1/3", 0.25], ["Br", "12i", -0.0018, 0.3573, 0.6284]], "relaxed_in": "r²SCAN+rVV10", "starting_structure": "a calculated one from the Alexandria database"}, "values": {"filled_shells": {"Ba 5p": {"electrons_per_atom": 6.0, "centre_eV": -11.01, "lower_mark_eV": -11.7, "upper_mark_eV": -11.0}, "La 5d": {"electrons_per_atom": 1.6, "centre_eV": null, "lower_mark_eV": null, "upper_mark_eV": -0.7}, "La 4f": {"electrons_per_atom": 0.2, "centre_eV": -0.55, "lower_mark_eV": -1.1, "upper_mark_eV": -0.2}, "Br 4p": {"electrons_per_atom": 5.6, "centre_eV": -0.87, "lower_mark_eV": -1.7, "upper_mark_eV": -0.2}}, "shares_within_0.3_eV_of_the_valence_band_top_percent": {"Br 4p": 97, "Ba 5d": 1, "La 4f": 1, "La 5d": 1, "the rest": 1}, "shares_within_0.3_eV_of_the_conduction_band_bottom_percent": {"La 4f": 97, "Br 4p": 1, "Ba 5d": 1, "the rest": 1}, "shares_of_the_highest_filled_state_percent": {"Br 4p": 98, "La 4f": 1}, "shares_of_the_lowest_empty_state_percent": {"La 4f": 98, "Ba 5d": 1, "the rest": 1}}, "ground_state": {"method": "r²SCAN+rVV10", "program": "our DFT code", "energy_above_hull_meV_per_atom": 87, "magnetic_order": "none"}, "notes_on_the_results": {"notes": ["Part of La 5d lies far down, among the s bands, which pull its lower mark down to −12.7 eV, and can pull its centre too, which comes out at −2.50 eV, so neither is given as a value.", "The highest energy at which Ba 5p holds most of the states is −10.94 eV, and the next band begins 8.90 eV above that."]}, "run_times": {"this_property": ["Our DFT code, r²SCAN+rVV10 single point with density of states, 2 runs (18 atoms, 48 k-points, 324-point k-mesh for the density of states): 41 to 52 s each on 16 vCPUs (Intel Xeon).", "Of these, the runs added for the analysis of the shells (methods run: r²SCAN+rVV10) used 11 vCPU-minutes.", "Of these, the runs added for the analysis of the band edges (methods run: r²SCAN+rVV10) used 14 vCPU-minutes.", "A calculation may also rest on runs that weren't added for it."]}}